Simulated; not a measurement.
{"formula": "Au7Ga5", "space_group": "P-1", "property": "plasma frequency and Fermi velocity", "method": {"name": "r²SCAN", "program": "The DFT code and BoltzTraP2 26.3.1", "known_error": "In our tests on 28 metals, its plasma frequencies missed the measured ones by 13% in the median and were mostly too high, most of all in the magnets Fe and FeSn, at 1.7 and 2.6 times the measured."}, "notes": ["BoltzTraP2 interpolated the bands from 12422 irreducible k-points. The sums over the Fermi surface are at 300 K, without spin–orbit coupling. The plasma frequency is Drude's, unscreened. All electrons are taken to have one mean free path λ, which isn't calculated. Correlations that make electrons heavier are left out.", "The remaining notes are on the crystal's structure and ground state.", "The crystal's structure is within 0.1 Å of space group C2/m."], "caution": "The crystal's structure or ground state is in some doubt; see the notes after the results.", "structure": {"cell": {"a": 3.587, "b": 6.908, "c": 8.93, "alpha": 82.14, "beta": 89.59, "gamma": 75.35}, "sites": [["Au", "1a", 0, 0, 0], ["Au", "2i", 0.1665, 0.6668, 0.5167], ["Au", "2i", 0.2544, 0.4872, 0.2244], ["Au", "2i", 0.4179, 0.165, 0.7343], ["Ga", "1f", 0.5, 0, 0.5], ["Ga", "2i", 0.0805, 0.8401, 0.7544], ["Ga", "2i", 0.3414, 0.3208, 0.9826]], "relaxed_in": "r²SCAN", "starting_structure": "a calculated one from the Alexandria database"}, "values": {"plasma_frequency_eV": 5.48, "rms_fermi_velocity_1e5_m_per_s": 8.69, "resistivity_times_mean_free_path_1e-16_ohm_m2": 15.3, "lowest_plasma_frequency_eV": 5.11, "highest_plasma_frequency_eV": 5.79, "resistivity_times_mean_free_path_along_best_axis_1e-16_ohm_m2": 14.2, "resistivity_times_mean_free_path_along_worst_axis_1e-16_ohm_m2": 17.0}, "ground_state": {"method": "r²SCAN", "program": "dft", "energy_above_hull_meV_per_atom": 84, "magnetic_order": "none"}, "notes_on_the_results": {"notes": ["The plasma frequency is 5.79 eV at 17° from [111], 5.52 at 12° from the normal to the bc plane and 5.11 at 7° from [01−1], with a root mean square of 5.48. On their own k-mesh, these sums have 0.27 states per eV and atom at the Fermi level.", "The resistivity times λ is 14.2 × 10⁻¹⁶ Ω m² at 23° from [111], 15.1 at 30° from the normal to the bc plane and 17.0 at 7° from [01−1], with a harmonic mean of 15.3.", "The remaining notes are on the crystal's structure and ground state.", "Started from a learned potential's guess instead, DFT relaxes the crystal into another form, with space group P2/m and 18.74 Å³ per atom, which is 37 meV per atom lower, and which the energy above the hull doesn't count."]}, "run_times": {"this_property": ["r²SCAN single point with band energies, 26 runs (12 atoms, 220 k-points): from 17 s (bands at 197 k-points) to 64 s (bands at 955 k-points) on 16 vCPUs, summing to 15 min.", "BoltzTraP2, band interpolation and Boltzmann transport, 3 runs (12 atoms, 6 bands): from 7 s (197 irreducible k-points) to 15 s (1,432 irreducible k-points) on 4 vCPUs (AMD EPYC), summing to 33 s.", "BoltzTraP2, band interpolation and Boltzmann transport, 2 runs (12 atoms, 6 bands): 52 s (4,258 irreducible k-points) and 6.9 min (12,422 irreducible k-points) on 32 vCPUs (AMD EPYC).", "Together these used 8.2 vCPU-hours."]}}